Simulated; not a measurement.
{"formula": "BaHf(PO4)2", "space_group": "C2/m", "property": "point defect", "of": {"defect": "Cl on O's site", "site": ["O", "4i", 0.313, 0, 0.8991]}, "method": {"name": "r²SCAN supercell at one k-point, searched from several starting structures in PBEsol, relaxed in VASP, given its energies by single points in our DFT code, corrected for its size, and set against HSE06's band edges", "program": "VASP 6.6.1 for the supercells' structures, with our DFT code for their energies, our DFT code for the band edges and the permittivity, and pydefect 0.10.1 for the correction", "known_error": "Twenty donors' levels were 0.15 eV from measured ones on average, but the seven deeper than 0.1 eV were 0.4 off and the worst 1.4; formation energies were 0.5 eV off for Schottky and Frenkel pairs, nearly all in halides, and a like calculation of neutral oxygen vacancies was 0.8 eV off. All those tests but the oxygen vacancies' had VASP's energies for the supercells, and not our DFT code's. The cells weren't relaxed again in our DFT code, which would usually change the energies only slightly. A capture's relaxation and emission peak are more sensitive to that."}, "notes": ["The remaining notes are on the crystal's structure and ground state.", "The gap in r²SCAN is typically 20 to 30% too narrow, by our tests."], "caution": "Some of these results are doubtful; see the notes after them.", "values": {"host_band_gap_eV": 6.82, "stable_charges": [1, -1], "transition_levels": [{"charges": "+1/-1", "above_valence_band_eV": 4.29, "below_conduction_band_eV": 2.53}], "formation_energy_with_fermi_level_at_valence_band_top_eV": {"+1": -2.39, "0": 2.34, "-1": 6.2}, "formation_energy_with_fermi_level_in_mid_gap_eV": 1.02, "growth_for_these_energies": {"favours_the_defect": "most", "chemical_potentials_from_elements_at_0_K_eV": {"Cl": -1.89, "O": -3.31}, "in_equilibrium_with": ["elemental P", "solid BaHf₄(PO₄)₆ (structure by analogy)", "solid BaCl₂ from the Materials Project", "solid HfP₂O₇ from the Materials Project"]}, "capture_of_a_carrier": {"charge_before": -1, "captures": "hole", "zero_phonon_line_eV": 3.85, "relaxation_energy_eV": 2.06, "mean_phonon_energy_meV": 57, "huang_rhys_factor": 35.9, "classical_barrier_to_nonradiative_capture_eV": 0.39, "emission_peak_if_radiative_eV": 1.79, "emission_width_at_300_K_eV": 0.9}}, "structure": {"cell": {"a": 8.546, "b": 5.313, "c": 7.892, "beta": 93.46}, "sites": [["Ba", "2a", 0, 0, 0], ["Hf", "2c", 0, 0, 0.5], ["P", "4i", 0.3636, 0, 0.719], ["O", "4i", 0.2282, 0, 0.5828], ["O", "4i", 0.313, 0, 0.8991], ["O", "8j", 0.0349, 0.2637, 0.3111]], "relaxed_in": "r²SCAN", "starting_structure": "a calculated one from the Materials Project"}, "ground_state": {"method": "r²SCAN", "program": "our DFT code", "energy_above_hull_meV_per_atom": 0, "magnetic_order": "none"}, "notes_on_the_results": {"notes": ["Charges from +1 to −1 were calculated, in a supercell of 48 atoms whose images lie 9.5 Å apart. There, at one mean-value k-point, away from Γ, VASP relaxed 13 defect structures with PBEsol, and then, with r²SCAN, the best at each charge that the defect held. A relaxation stops, often at its first step in the second functional, once it is predicted to gain under 4 meV more in the first or 8 meV in the second, and that gain is counted. One that runs out of steps may have up to 50 meV left. The size correction (after Kumagai and Oba) uses a static permittivity of 8.1 to 17.8 by axis. Of three sites it is on the one that is lowest at a charge of +1, by 0.95 and 1.32 eV in PBEsol. Its other charges were started only there, and on another site its levels may differ.", "Aligned by the mean electrostatic potential, HSE06's valence-band top lies 0.81 eV below r²SCAN's, and its conduction-band bottom 0.43 eV above r²SCAN's, whose gap is 5.58 eV with the supercell's settings. These values leave out spin–orbit coupling, which narrows the ground state's gap by 0.02 eV. Unless it is said below, a deep level stays put while those edges move, so its depth changes by that edge's shift.", "The formation energies and levels are from single points in our DFT code with r²SCAN, at the same k-point, on the structures that VASP relaxed: the perfect cell's and the defect's at charges of +1, 0 and −1. The elements' energies are our DFT code's too, as the chemical potentials are. The structures, the spins, the orbitals that decide which states count and the relaxation that follows a capture are VASP's. So are r²SCAN's own gap and band edges above, and the energy by which the perfect crystal traps a carrier, which therefore compares only roughly with the energies here.", "The level (+1/−1) takes more than one electron at once (negative U), and there the charge 0 lies 0.44 eV higher.", "At a charge of +1, it has 1 P at 2.08 Å, where O had 1 P at 1.51 Å, and lies 0.4 Å off the site. At a charge of −1, it has 3 Ba at 2.98 to 3.07 Å, 9 O at 3.01 to 3.50 Å and 4 P at 3.16 to 3.57 Å, where O had 1 P at 1.51 Å, 4 O at 2.51 to 3.31 Å and 3 Ba at 2.84 to 3.18 Å, and lies 1.4 Å off the site, and one O atom has moved 0.9 Å away from the defect's site.", "At a charge of −1 the defect can capture a hole from the valence-band top, which frees 3.85 eV. The atoms then move, by 5.3 amu^½ Å in mass-weighted distance, and give 2.06 eV to phonons, so the emission peaks at 1.79 eV. Of that relaxation, 0.54 eV is the correction for the cell's size, mostly for the ions' polarisation beyond it. The motion and its forces are only those within the cell. By the forces that set off that motion, the phonons' mean energy is 57 meV, and so the Huang–Rhys factor is 36. That makes the band 0.81 eV wide at half its height in the cold, and 0.90 eV at 300 K. The two states' parabolas cross 0.39 eV up, which is the classical barrier to capture without light. Any error in HSE06's gap passes into these energies. This capture is at the level (0/−1), 3.85 eV above the valence-band top and 2.97 eV below the conduction-band bottom. That isn't among the levels above, since the state at a charge of 0 misses being stable by 0.44 eV where it comes nearest. In that state, with one unpaired electron and 62% of the atoms' spin on one P and one Cl, it has 2 P at 2.75 to 3.29 Å, 3 Ba at 3.03 to 3.13 Å and 7 O at 3.09 to 3.30 Å, where O had 1 P at 1.51 Å, 4 O at 2.51 to 3.31 Å and 3 Ba at 2.84 to 3.18 Å, and lies 1.1 Å off the site. Stiff modes rule the phonons' mean energy, so the Huang–Rhys factor is a lower bound. The hole is taken from its band's edge, though by this method it first traps itself in this crystal, by 1.20 eV, which would lower the zero-phonon line by as much. In our tests in GaN, this method's emission peaks were 0.15 to 0.9 eV too low.", "Cl₂ and O₂ are taken as no richer than at 1000 K and 1 bar, and all else is at 0 K. With the Fermi level less than 2.39 eV above the valence-band top, or less than 0.63 eV below the conduction-band bottom, its energy is below zero, so it would form until it had pushed the Fermi level back. The supercell's shape and volume were held, and the strain around this Cl reaches its images, so the formation energies may be too high or too low.", "Only the nearest neighbours are listed, so longer bonds may be left out. HSE06 often makes so wide a gap too narrow, by a few tenths of an eV or, in the widest, by over 2 eV, so levels may lie further from one edge or both than is given, and one just inside the true gap may be missed. The edges' error also passes into the formation energies of charged states, and of those with a shallow or localised carrier."]}, "run_times": {"this_property": ["Our DFT code, r²SCAN single point (12 atoms, 48 k-points): 9 s on 4 vCPUs (AMD EPYC).", "Our DFT code, HSE06 single point with band energies (12 atoms, 30 k-points, bands at 3 k-points): 56 s on 16 vCPUs (AMD EPYC).", "Our DFT code, r²SCAN single point with band energies (12 atoms, 108 k-points, bands at 4 k-points): 10 s on 4 vCPUs (AMD EPYC).", "Our DFT code, r²SCAN DFPT Γ-point phonons, permittivity and Born charges with their ground state (12 atoms, 48 k-points, further k-points of its own for the field's response): 26 s on 16 vCPUs (AMD EPYC).", "pydefect, finite-size charge corrections, 13 runs: 2 to 3 s each on 4 vCPUs (AMD EPYC), summing to 27 s.", "Our DFT code, r²SCAN single point, 4 runs (48 atoms, 1 k-point): from 10 s to 49 s (spin-polarised) on 4 vCPUs (Intel Xeon), summing to 1.9 min.", "Its runs, timed or not, include those on the perfect crystal, and any on an element, but not those behind its hull of competing phases."]}}